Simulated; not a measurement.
{"formula": "Sb3NS3", "space_group": "P6_3/m", "property": "effective masses", "method": {"name": "r²SCAN+rVV10 without spin–orbit coupling or phonons, as the bare bands' conductivity masses, averaged over each edge's carriers at 300 K", "program": "The DFT code and BoltzTraP2 26.3.1", "known_error": "In our tests against HSE06 with spin–orbit coupling, r²SCAN's mean masses were 8% off for the electrons of 12 semiconductors and 13% off for the holes of nine, which were mostly too light."}, "notes": ["A carrier's mass is the harmonic mean over directions.", "The distance to the next band is the least at one k-point, among the states within 0.1 eV of the edge.", "Spin–orbit coupling on its heavy atoms can change the masses markedly.", "Coordinates of k are in the reciprocal axes of the conventional cell.", "The remaining notes are on the crystal's structure and ground state.", "Without spin–orbit coupling, a narrow gap in r²SCAN+rVV10 of a compound of Sb, Te, Hg or Tl can be too wide as well as too narrow."], "structure": {"cell": {"a": 8.524, "c": 5.542}, "sites": [["Sb", "6h", 0.1032, 0.4194, 0.25], ["N", "2c", "1/3", "2/3", 0.25], ["S", "6h", 0.3928, 0.334, 0.25]], "relaxed_in": "r²SCAN+rVV10", "starting_structure": "a calculated one from the Alexandria database"}, "values": {"electron_mass_mₑ": 0.15, "electron_masses_by_direction_mₑ": {"in the ab plane": 8.9, "along c": 0.051}, "electron_density_of_states_mass_mₑ": 2.9, "effective_density_of_conduction_states_at_300_K_per_cm3": 1.2e+20, "conduction_bottom_at": "near k = (0.49, 0, 0.44)", "distance_to_the_next_conduction_band_eV": 0.0, "hole_mass_mₑ": 0.26, "hole_masses_by_direction_mₑ": {"in the ab plane": 6.1, "along c": 0.088}, "hole_density_of_states_mass_mₑ": 2.7, "effective_density_of_valence_states_at_300_K_per_cm3": 1.1e+20, "valence_top_at": "near k = (0.35, 0.29, 0.45)", "distance_to_the_next_valence_band_eV": 0.0}, "ground_state": {"method": "r²SCAN+rVV10", "program": "dft", "energy_above_hull_meV_per_atom": 103, "magnetic_order": "none"}, "notes_on_the_results": {"notes": ["The interpolation failed our checks on a uniform k-mesh of 200 points, so these masses are from one of 1,500, with any finer points near the band edges."]}, "run_times": {"this_property": ["r²SCAN+rVV10 single point with band energies, 4 runs (14 atoms, 36 k-points): from 7 s (bands at 2 k-points) to 15 s (bands at 25 k-points) on 4 vCPUs (AMD EPYC), summing to 40 s.", "r²SCAN+rVV10 single point with band energies, 19 runs (14 atoms, 36 k-points): from 10 s (bands at 54 k-points) to 52 s (bands at 1,052 k-points) on 16 vCPUs (AMD EPYC), summing to 8.4 min.", "BoltzTraP2, band interpolation and Boltzmann transport (14 atoms, 10 bands, 609 irreducible k-points): 22 s on 4 vCPUs (AMD EPYC).", "BoltzTraP2, band interpolation and Boltzmann transport, 2 runs (14 atoms, 10 bands): 3.7 min (1,679 irreducible k-points) and 16 min (4,821 irreducible k-points) on 32 vCPUs (AMD EPYC).", "Together these used 13 vCPU-hours."]}}